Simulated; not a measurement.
{"step": "Sc(N(CH3)2)3* + H* → Sc(N(CH3)2)2* + HN(CH3)2*", "face": "Al₃Sc(111)", "about": "Part of a network of reactions for the thermal atomic layer deposition of Al3Sc on itself. The slab was cut from the crystal at rev-vdW-DF2's lattice (a = 4.094 Å), and is 7.3 Å thick, with its lowest 50% of atoms held and Al and Sc outermost. In rev-vdW-DF2 it had the lowest surface energy of 9 endings of 5 low-index faces that aren't polar, each in its smallest cell, at chemical potentials midway between those of the film's equilibria with its two neighbouring solids. In rev-vdW-DF2's tests of this slab with Cl, CO and an adatom, a finer k-mesh than the energies' moved an energy of adsorption by up to 0.03 eV (2.3%), a wider cell (where the site was the same) by 0.04 eV (2.8%), and more held layers by 0.11 eV (7.6%), where the percentages are of those energies' mean size.", "method": "Plane-wave PAW DFT in our DFT code. rev-vdW-DF2 made the structures and vibrations, from starts that learned potentials proposed, and r²SCAN+rVV10, optB88-vdW and RPBE are single points on those structures. optB88-vdW is close kin to rev-vdW-DF2, so their agreement shows little, and RPBE has no dispersion, so it binds large fragments too weakly. A star marks what is adsorbed. Each fragment is alone in its cell on a clean face, where a film that grows is crowded and rough. Energies are electronic, with no zero-point energy unless they say so. The slab is Al84Sc28, with its lowest 56 atoms held, in a cell of 2.03 nm² by 27.5 Å, with a dipole correction. Its k-mesh is 2×2 shifted for structures and 2×2 shifted for energies, which are extrapolated from a Gaussian smearing of 0.2 eV. Each energy had a search for lower electronic states. rev-vdW-DF2's also tested for a magnet, and the other methods have spin only where it found one. Wavenumbers are with the slab held still, so by the reduced mass the stretch of a bond to one of its atoms is too low, by up to about half where that atom is much the lighter. Reactants and products are each at their lowest found, and apart, from runs that aren't among those timed here. For a metal complex that any cycle doses, a whole silane, H2, O2, O3 and N2O, that is only among the forms in which it lands from the gas. Atoms count as bonded within 1.22 times the sum of their covalent radii plus 0.1 Å, and hollows of different stacking aren't told apart.", "search": "The learned potential PET-MAD began 18 scans and 40 guesses with the bonds half made, and refined the lowest, which it also tried at 24 other places. Another learned potential climbed from 32 copies of the lowest tops. DFT tried 2 of the lowest paths, and a lower one may exist. Moves between sites and conformers are taken to be faster than the step. One calculator jumped between all these structures, which is the likely cause of any warning on its trajectory's energy.", "known_errors": ["Against 15 barriers of small molecules on Ru, Rh, Ir and NiAl, derived from measurements (three are those of functionals that match molecular beams, one of them RPBE), the mean absolute error was 0.41 eV (46% of the mean size) in rev-vdW-DF2, 0.50 (55%) in r²SCAN+rVV10, 0.35 (39%) in optB88-vdW and 0.16 (18%) in RPBE. On average rev-vdW-DF2 put the 7 from the gas 0.56 eV (77%) too low, the 5 splittings on the surface 0.29 eV (31%) too low and the 3 recombinations 0.28 eV (22%) too high. In rev-vdW-DF2, 29 differences between them of over 0.2 eV (0.87 on average) were 58% off, and 86% had the right sign. So rev-vdW-DF2 missed our pass mark (0.2 eV and 25%, with differences under 50% off and 85% right in sign). RPBE met it. Trends between faces are barely tested. No measured case had a halogen, a precursor or a large ligand, or was on Mo or a silicide.", "In all 26 whole reactions that were checked against tabulated enthalpies (of metal halides, carbonyls and RuO₄), all four methods put the way from the gaseous precursor to the film too far uphill, by a mean 1.6 to 1.9 eV a molecule (47% to 57% of the mean size). Their spread doesn't show this error, and how it's shared among the steps is unknown.", "A random 162 steps were searched again on PET-MAD alone, about three times as hard and from another seed. In rev-vdW-DF2 its top was over 0.1 eV lower (about 14% of a typical barrier) in 24, and that much higher in 11. Only 10 of the lower ones were converged saddles that lead to the products, and those were at most 0.5 eV lower.", "As a test of the program alone, VASP made r²SCAN+rVV10 single points on the same structures for 1099 steps of smaller fragments without spin. Its barriers differed from our DFT code's by a mean 0.004 eV (0.6% of their mean size), and by at most 0.03."], "outcome": "The top is a saddle that was converged on DFT's forces, with a negative curvature along its mode. DFT relaxations from its two sides gave the structures before and after it. Those could stop at 0.05 eV/Å, so either may be a shelf and no true minimum. It's the highest point of a path of several stages, not all of which DFT followed.", "top_above_the_reactants_eV": {"rev-vdW-DF2": 1.01, "r²SCAN+rVV10": 1.06, "optB88-vdW": 1.1, "RPBE": 0.94, "range": "0.16 eV, 16% of their mean size (0.09 eV without RPBE)"}, "reaction_energy_eV": {"rev-vdW-DF2": 0.24, "r²SCAN+rVV10": 0.19, "optB88-vdW": 0.39, "RPBE": 0.05, "range": "0.34 eV, 156% of their mean size (0.20 eV without RPBE)", "signs": "agree"}, "rates": {"about": "By transition-state theory, at kT/h over the highest in free energy of the top and the two sides, with no tunnelling, diffusion or count of equivalent paths. Where two fragments meet, a constant is per site, and is to be multiplied by both coverages. The adsorbate's atoms vibrate harmonically on a rigid slab, with imaginary modes and those under 50 cm⁻¹ raised to that, which understates the entropy of what is loosely bound.", "°C": [200, 300, 400], "forward": {"rev-vdW-DF2_zero_point_change_to_the_top_eV": -0.03, "rev-vdW-DF2_prefactor_over_the_top_at_300_°C_per_s": "4.6e+13", "log10_rate_constant_per_s": {"rev-vdW-DF2": [3.2, 5.1, 6.4], "r²SCAN+rVV10": [2.7, 4.6, 6.0], "optB88-vdW": [2.2, 4.3, 5.7], "RPBE": [4.0, 5.7, 7.0], "range": [1.8, 1.4, 1.3], "range_without_RPBE": [1.0, 0.8, 0.7]}}, "backward": {"rev-vdW-DF2_zero_point_change_to_the_top_eV": -0.19, "rev-vdW-DF2_prefactor_over_the_top_at_300_°C_per_s": "1.5e+13", "log10_rate_constant_per_s": {"rev-vdW-DF2": [6.9, 8.1, 8.9], "r²SCAN+rVV10": [5.9, 7.2, 8.2], "optB88-vdW": [7.5, 8.5, 9.3], "RPBE": [5.7, 7.0, 8.0], "range": [1.8, 1.5, 1.3], "range_without_RPBE": [1.6, 1.3, 1.1]}}}, "in_rev-vdW-DF2": {"apart": {"Sc(N(CH3)2)3*": "Sc to 3 Al and 3 Sc; N to 1 Sc (×3)", "H*": "H to 2 Al and 1 Sc", "Sc(N(CH3)2)2*": "Sc to 3 Al and 2 Sc; N to 1 Sc (×2)", "HN(CH3)2*": "N to 1 Sc"}, "along_the_path": {"before": {"eV_against_the_top_on_the_structures_mesh": -0.54, "parting_Sc1–N6_Å": 2.02, "forming_N6–H29_Å": 2.63, "bonded": "Sc to 3 Al and 2 Sc; N to 1 Sc (×2); H to 2 Al and 1 Sc"}, "top": {"eV_against_the_top_on_the_structures_mesh": 0.0, "parting_Sc1–N6_Å": 2.13, "forming_N6–H29_Å": 1.54, "bonded": "Sc to 3 Al and 2 Sc; N to 1 Sc (×2)"}, "after": {"eV_against_the_top_on_the_structures_mesh": -0.89, "parting_Sc1–N6_Å": 2.35, "forming_N6–H29_Å": 1.03, "bonded": "Sc to 3 Al and 2 Sc; N to 1 Sc (×2)"}}, "at_the_top": {"bonds_to_the_slab_Å": {"Sc1–Al(s)": [2.85, 2.94, 3.09], "Sc1–Sc(s)": [3.49, 3.59], "N15–Sc(s)": [2.28], "N24–Sc(s)": [2.29]}, "own_bonds_Å": {"Sc1–N6": 2.13, "C2–N6": 1.46, "N6–C7": 1.46, "Sc1–N15": 2.25, "C11–N15": 1.47, "N15–C16": 1.48, "Sc1–N24": 2.28, "C20–N24": 1.48, "N24–C25": 1.48, "Sc1–H29": 2.06}, "bader_charge_e": -0.51, "bader_charges_e": {"Sc1": 1.66, "C2": 0.32, "N6": -1.07, "C7": 0.31, "C11": 0.28, "N15": -1.2, "C16": 0.28, "C20": 0.28, "N24": -1.2, "C25": 0.29}, "work_function_eV": {"clean": 4.43, "with_it": 3.76}, "d_band_centre_of_the_bonded_atoms_when_clean_eV": 1.96, "largest_move_of_a_slab_atom_Å": 0.5, "wavenumbers_cm-1": "1045i 39 61 63 66 82 92 104 116 133 148 150 159 163 178 180 189 205 223 241 261 271 293 305 331 352 360 377 455 462 507 780 865 873 906 1012 1018 1026 1064 1065 1070 1072 1078 1082 1114 1119 1122 1179 1185 1193 1208 1376 1379 1383 1400 1401 1404 1406 1410 1417 1427 1435 1435 1436 1439 1446 1450 1453 1455 2827 2834 2838 2839 2850 2870 2889 2890 2897 2899 2924 2935 2961 2979 2981 2993 3024 3056", "structure_Å": "Sc1 0.00 0.00 2.09; C2 -2.74 -0.83 3.62; H3 -2.74 -0.81 4.72; H4 -3.04 0.15 3.25; H5 -3.51 -1.56 3.29; N6 -1.42 -1.21 3.12; C7 -1.19 -2.63 3.34; H8 -2.04 -3.25 2.96; H9 -1.10 -2.85 4.42; H10 -0.28 -2.98 2.84; C11 0.47 2.78 3.07; H12 0.31 3.87 3.16; H13 0.60 2.38 4.10; H14 1.41 2.64 2.51; N15 -0.66 2.13 2.37; C16 -1.87 2.44 3.15; H17 -1.99 3.53 3.27; H18 -1.84 1.99 4.16; H19 -2.77 2.06 2.64; C20 2.22 -1.88 3.17; H21 1.75 -2.70 2.61; H22 3.26 -2.19 3.37; H23 1.71 -1.79 4.15; N24 2.17 -0.62 2.40; C25 2.94 0.37 3.18; H26 3.01 1.33 2.65; H27 3.98 0.02 3.36; H28 2.49 0.55 4.18; H29 -1.66 -1.10 1.60; Sc(s) 2.96 -0.92 0.28; Sc(s) -1.18 2.71 0.23; Al(s) -1.94 -0.05 -0.12; Al(s) 1.03 1.06 -0.35; Al(s) 0.38 -2.05 -0.19"}}, "notes": ["Whatever has over nine atoms other than H is in a wider cell than the rest. Each energy is taken against its own cell's clean slab."], "run_times": ["a search for a fragment's poses with the learned potential PET-MAD (140 atoms): 2,097 s on 16 vCPUs (AMD EPYC).", "a search for a step's saddles with the learned potential PET-MAD (141 atoms): 3,165 s on 16 vCPUs (AMD EPYC).", "rev-vdW-DF2 search for a saddle and its ends in our DFT code, with the learned potential PET-MAD choosing the steps, 2 runs (141 atoms): 1,098 to 1,400 s each on 16 vCPUs (AMD EPYC, Intel Xeon).", "rev-vdW-DF2 relaxation of a slab in our DFT code (112 atoms): 53 s on 16 vCPUs (AMD EPYC).", "rev-vdW-DF2 single point on a slab in our DFT code, with a search for lower electronic states, 3 runs (112 to 141 atoms): 47 to 518 s each on 16 vCPUs (AMD EPYC, Intel Xeon).", "r²SCAN+rVV10 single point on a slab in our DFT code, with a search for lower electronic states, 2 runs (112 to 141 atoms): 153 to 261 s each on 16 vCPUs (AMD EPYC, Intel Xeon).", "optB88-vdW single point on a slab in our DFT code, with a search for lower electronic states, 2 runs (112 to 141 atoms): 37 to 55 s each on 16 vCPUs (AMD EPYC).", "RPBE single point on a slab in our DFT code, with a search for lower electronic states, 2 runs (112 to 141 atoms): 24 to 37 s each on 16 vCPUs (AMD EPYC).", "searches for saddles and their ends with a learned potential, and not DFT (141 atoms): 24 s on one shared H100.", "rev-vdW-DF2 force constants of an adsorbate by finite differences in our DFT code, 5 runs (141 atoms): 836 to 1,346 s each on 16 vCPUs (AMD EPYC)."]}